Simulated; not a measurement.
{"material": "amorphous HfSiO₄", "defect": "Cr in place of Si", "method": "These results are calculated by density functional theory, in the hybrid HSE06 unless a key names another functional. The film is modelled by 6 periodic cells, with no surface, which were chosen from 8 for a low energy, a wide gap and few dangling bonds. First the learned potential PET-MAD-S 1.6 quenched them from the melt at about 70 K/ps, with springs to keep hot anions from pairing. r²SCAN then aged each by keeping whichever of over 100 local disturbances lowered it, and r²SCAN+rVV10 relaxed it to zero stress. Plain r²SCAN then relaxed its atoms once more. Each site is a random Si atom of a cell. The film only relaxes about the defect, and isn't melted or annealed with it, so an impurity that was there during growth may be bonded otherwise. Our plane-wave PAW DFT code relaxed each charge at fixed volume and spin, first in r²SCAN (500 eV) from distorted starts and from the neighbouring charges' structures, and then in HSE06 (450 eV) from the best of those, at Γ. Spin–orbit coupling and zero-point motion are left out. Charged cells have Kumagai and Oba's correction, and vertical levels that of Gake et al., both in our own code, with the film's dielectric constants from perturbation theory in r²SCAN, at Γ in one to three of its cells.", "known_error": "In our tests, mostly on vacancies, H and main-group guests in oxides and nitrides, a site's thermodynamic level in HSE06 moved by 0.05 eV in VASP at the same structures (root mean square), by 0.2 in a cell four times as large, and by 0.2 with 60% more starts, which moved a mean of six sites by 0.1. Most hardly moved, and a few by 1 eV or more. Those starts moved HSE06's vertical levels by 0.4 eV, and formation energies in both HSE06 and r²SCAN by 0.2, apart from two sites in Si₃N₄. Where we compared them, HSE06's gaps of such cells lay from about 1.5 eV under measured ones (SiO₂ and AlN) to about 1 over (Nb₂O₅), so whether a level near an edge is in a real film's gap isn't settled.", "check_against_measurements": "In HSE06, eleven vertical levels in amorphous oxides were 0.9 eV from measured absorption, photoemission and detrapping energies (root mean square), which misses our bar of 0.6, though an absorption also has the attraction that these leave out. The error in a change was 1.2 eV, against 2.1 for predicting none. HSE06's thermodynamic levels in two silicate glasses failed against redox potentials in melts: under 80% of pairs were in order, and changes were worse than predicting none. A melt compensates each charge and these cells don't, and the errors follow the defect's charge, by about 1 eV for each unit.", "definitions": "A level is the Fermi level at which two relaxed charges are equal in energy, whatever barrier lies between them. A vertical level keeps the atoms of its first charge, and has no attraction between electron and hole. Each method's edges are its own highest filled and lowest empty levels of the same cell with nothing added. They can be tail states, and they and the film's own traps can lie on the miscoordinated atoms that a fast quench leaves. U is the level at which a charge gains an electron less that at which it loses one. It is given only at sites where every carrier is on or beside the defect, and the spin on the Cr changes in both steps with no bond between anions made or broken, so its mean needn't be the difference of the mean levels. A carrier counts as spread if under about half of it lies in a sphere of 15 atoms' volume. So small a cell can't hold a shallow, hydrogen-like state. A state with no unpaired electron is spin-restricted. Each method has its own state of each charge, which is the lowest that it found, except that one with a spread carrier has to be 0.7 eV lower to count, and one with a carrier trapped elsewhere 0.5 eV. Charges that weren't tried can be lower, as the film itself can trap further carriers. A bond is any contact within 0.45 Å of the covalent radii's sum that no third atom bridges at over 80°. Formation energies have the Fermi level at the method's own valence edge, and exchange atoms with bcc Cr and Si. They leave out what the glass itself gained, where undoing the defect shows a gain. If the Cr held all the change, its formal valence would be the charge plus 4. An atom's spin or share is that in its Voronoi cell.", "charges_tried": ["+2", "+1", "0", "−1", "−2"], "site": "1 of 6", "place_angstrom": [9.12, -0.37, 1.41], "bonds_of_the_Si_that_was_there_in_r2scan": "O at 1.60, O at 1.60, O at 1.66, O at 1.66 Å", "the_host_cells_atoms_by_number_of_bonds_in_r2scan": {"Hf": {"5": 2, "6": 12, "7": 2, "8": 2}, "O": {"2": 36, "3": 31, "4": 5}, "Si": {"4": 17, "5": 1}}, "structure_before_relaxing_made_from_the_r2scan_host": {"lattice_angstrom": [[11.572, 0.355, 0.356], [0.357, 11.033, -0.283], [0.352, -0.285, 11.253]], "positions_angstrom": {"Hf1": [3.25, 3.2, 6.67], "Hf2": [8.77, 5.44, 6.01], "Hf3": [0.59, 6.2, 6.61], "Hf4": [2.67, 8.62, 6.15], "Hf5": [2.84, 6.57, 9.41], "Hf6": [0.67, 9.71, -0.12], "Hf7": [3.5, 2.41, 3.36], "Hf8": [0.32, 1.63, 1.77], "Hf9": [6.57, 3.13, 6.55], "Hf10": [3.47, 0.75, 0.31], "Hf11": [0.49, 3.52, 4.79], "Hf12": [5.27, 6.72, 6.67], "Hf13": [10.59, 7.65, 10.1], "Hf14": [1.68, 0.74, 9.2], "Hf15": [11.48, 4.37, 10.07], "Hf16": [1.31, 0.48, 5.88], "Hf17": [6.05, 4.79, 9.26], "Hf18": [9.54, 1.51, 6.75], "O19": [0.95, 11.45, 3.17], "O20": [2.25, 2.2, 5.0], "O21": [1.36, 9.3, 1.7], "O22": [9.23, 7.22, 6.86], "O23": [10.44, 0.63, 1.52], "O24": [2.72, 4.37, 1.02], "O25": [3.57, 7.61, -0.39], "O26": [12.03, 2.6, 9.55], "O27": [6.79, 7.86, 6.3], "O28": [2.51, 6.87, 7.48], "O29": [1.27, 7.74, 10.05], "O30": [8.77, 8.81, 4.76], "O31": [7.35, 1.3, 6.93], "O32": [4.82, 6.25, 8.56], "O33": [0.79, 5.78, 1.98], "O34": [4.19, 7.6, 5.08], "O35": [7.98, 6.93, 1.69], "O36": [8.7, 7.55, 10.51], "O37": [-0.24, 2.93, 3.08], "O38": [8.14, 6.01, 4.29], "O39": [10.87, 5.4, 5.78], "O40": [4.35, 8.7, 7.47], "O41": [11.38, 2.32, 6.17], "O42": [5.96, 10.83, 7.88], "O43": [2.33, 1.64, 7.45], "O44": [4.88, 3.63, 7.69], "O45": [1.59, -0.82, 7.57], "O46": [10.54, 9.04, 8.75], "O47": [7.94, 2.31, 10.97], "O48": [0.63, 8.27, 6.69], "O49": [7.37, 4.51, 2.29], "O50": [1.61, 0.21, 11.35], "O51": [9.88, 5.38, 2.55], "O52": [4.13, 5.16, 5.46], "O53": [1.75, 9.58, 4.54], "O54": [8.53, -0.8, 2.84], "O55": [9.13, 0.39, 5.13], "O56": [3.86, 10.68, 9.33], "O57": [8.26, 9.83, 7.06], "O58": [7.31, 3.33, 8.68], "O59": [2.26, 4.65, 9.83], "O60": [8.8, 3.46, 6.42], "O61": [4.78, 4.02, 10.45], "O62": [3.35, 6.24, 2.9], "O63": [3.01, 2.12, 10.37], "O64": [1.59, 4.37, 6.51], "O65": [11.44, 6.11, 8.83], "O66": [4.05, 9.95, 0.64], "O67": [9.31, 1.62, 8.73], "O68": [11.15, 5.99, 11.46], "O69": [11.04, 9.53, 3.81], "O70": [12.18, 10.65, 9.55], "O71": [4.76, 1.98, 5.74], "O72": [7.08, 1.96, 2.25], "O73": [11.33, 11.1, 6.94], "O74": [7.05, 5.64, 10.69], "O75": [2.15, 4.15, 3.54], "O76": [9.59, 4.01, 9.84], "O77": [5.38, 1.24, 0.36], "O78": [3.33, -0.32, 5.83], "O79": [6.33, 10.63, 5.29], "O80": [10.3, 9.41, 0.4], "O81": [6.86, 3.3, 4.59], "O82": [6.02, 8.14, 0.68], "O83": [4.99, 3.48, 2.77], "O84": [5.7, 8.91, 9.7], "O85": [4.37, 0.65, 3.6], "O86": [2.46, 1.77, 1.84], "O87": [7.9, 0.17, 0.53], "O88": [1.85, 6.72, 5.0], "O89": [11.48, 3.96, 0.87], "O90": [6.81, 5.27, 6.91], "Si91": [6.59, 3.31, 3.01], "Si92": [7.07, 10.86, 6.71], "Si93": [3.26, 3.67, 10.72], "Si94": [2.26, 5.2, 2.3], "Si95": [0.91, 9.81, 3.16], "Si96": [11.12, 5.43, 1.56], "Si97": [4.96, 9.76, 8.54], "Si98": [8.31, 8.41, 6.26], "Si99": [9.52, 10.05, 4.04], "Si100": [4.74, 8.7, -0.11], "Si101": [7.26, 7.19, 0.26], "Si102": [11.75, 9.94, 8.05], "Si103": [6.94, 1.49, 0.7], "Si104": [8.58, 2.77, 9.56], "Si105": [3.35, 6.29, 4.53], "Si106": [4.61, 0.39, 5.17], "Si107": [8.31, 5.74, 2.7], "Cr108": [9.12, -0.37, 1.41]}}, "gap_in_hse06_ev": 5.88, "gap_in_r2scan_ev": 4.72, "levels": [{"charges": "+2/+1", "above_valence_edge_in_hse06_ev": 0.94, "below_conduction_edge_in_hse06_ev": 4.94, "above_valence_edge_in_r2scan_ev": 0.58}, {"charges": "+1/0", "above_valence_edge_in_hse06_ev": 1.49, "below_conduction_edge_in_hse06_ev": 4.39, "above_valence_edge_in_r2scan_ev": 1.14}, {"charges": "0/−1", "above_valence_edge_in_hse06_ev": 3.21, "below_conduction_edge_in_hse06_ev": 2.67, "above_valence_edge_in_r2scan_ev": 2.78}, {"charges": "−1/−2", "above_valence_edge_in_hse06_ev": 4.82, "below_conduction_edge_in_hse06_ev": 1.06, "above_valence_edge_in_r2scan_ev": 4.21}], "vertical_levels": [{"from_charge": "+2", "to_charge": "+1", "above_valence_edge_in_hse06_ev": 2.35, "below_conduction_edge_in_hse06_ev": 3.53}, {"from_charge": "+1", "to_charge": "0", "above_valence_edge_in_hse06_ev": 2.86, "below_conduction_edge_in_hse06_ev": 3.02}, {"from_charge": "0", "to_charge": "+1", "above_valence_edge_in_hse06_ev": 0.19, "below_conduction_edge_in_hse06_ev": 5.69}, {"from_charge": "0", "to_charge": "−1", "above_valence_edge_in_hse06_ev": 4.94, "below_conduction_edge_in_hse06_ev": 0.94}, {"from_charge": "−1", "to_charge": "0", "above_valence_edge_in_hse06_ev": 1.69, "below_conduction_edge_in_hse06_ev": 4.19}, {"from_charge": "−1", "to_charge": "−2", "above_valence_edge_in_hse06_ev": 6.58, "below_conduction_edge_in_hse06_ev": -0.7, "notes_on_hse06": ["Here it lies within the conduction band."]}, {"from_charge": "−2", "to_charge": "−1", "above_valence_edge_in_hse06_ev": 2.93, "below_conduction_edge_in_hse06_ev": 2.95}], "u_by_charge_in_hse06_ev": {"+1": 0.55, "0": 1.72, "−1": 1.61}, "states_in_hse06": [{"charge": "+2", "unpaired_electrons": 0, "lowest_of_the_charges_tried_at_fermi_levels": "below 0.94 eV", "formation_energy_in_r2scan_ev": 1.56, "correction_included_in_hse06_ev": 0.72, "bonds_of_the_added_Cr": "O at 1.59, O at 1.61, O at 1.65, O at 1.67 Å", "other_minima": [{"uncorrected_energy_over_this_in_hse06_ev": 0.16, "unpaired_electrons": 2, "carriers": "some trapped elsewhere in the film"}], "unpaired_electrons_tried_in_either_method": [0, 2], "starts": {"HSE06": 2, "r²SCAN": 15}, "largest_force_ev_per_angstrom": 0.025, "relaxed_positions_of_atoms_that_moved_over_0.15_angstrom": {"Hf5": [2.99, 6.36, 9.34], "Hf6": [1.81, 9.38, -0.23], "Hf10": [3.47, 0.94, 0.3], "O19": [0.8, 11.35, 2.78], "O21": [1.52, 9.1, 1.68], "O23": [10.04, 1.07, 1.48], "O25": [3.44, 8.02, -0.61], "O26": [11.94, 2.49, 9.75], "O27": [6.8, 7.82, 6.14], "O29": [1.36, 7.46, 10.12], "O32": [4.96, 6.45, 8.53], "O35": [7.81, 6.92, 1.78], "O36": [8.83, 7.57, 10.68], "O42": [5.89, 10.94, 7.77], "O53": [1.67, 9.71, 4.51], "O54": [8.6, -0.67, 2.9], "O55": [9.36, 0.27, 5.24], "O58": [7.15, 3.22, 8.79], "O59": [1.97, 4.58, 9.81], "O61": [4.35, 4.69, 10.2], "O63": [3.14, 2.21, 10.33], "O66": [3.96, 10.04, 0.52], "O69": [11.08, 9.4, 3.63], "O70": [12.55, 10.32, 9.67], "O73": [11.41, 11.18, 7.21], "O80": [10.36, 9.62, 0.48], "O84": [5.81, 9.09, 9.61], "O87": [7.74, 0.1, 0.53], "Si93": [3.11, 3.78, 10.68], "Si99": [9.66, 9.98, 4.11], "Si100": [4.82, 8.87, -0.24], "Si102": [11.86, 9.88, 8.16]}}, {"charge": "+1", "unpaired_electrons": 1, "carriers": "on or beside the defect", "lowest_of_the_charges_tried_at_fermi_levels": "above 0.94 eV and below 1.49 eV", "formation_energy_in_r2scan_ev": 2.14, "correction_included_in_hse06_ev": 0.2, "bonds_of_the_added_Cr": "O at 1.66, O at 1.68, O at 1.70, O at 1.73 Å", "atoms_with_most_spin": [{"atom": "Cr108", "spin": 0.95}], "unpaired_electrons_tried_in_either_method": [1], "starts": {"HSE06": 1, "r²SCAN": 11}, "largest_force_ev_per_angstrom": 0.021, "relaxed_positions_of_atoms_that_moved_over_0.15_angstrom": {"Hf5": [2.99, 6.43, 9.4], "Hf6": [1.3, 9.35, -0.2], "Hf7": [3.48, 2.56, 3.29], "Hf10": [3.51, 0.9, 0.27], "O19": [0.97, 11.4, 2.95], "O21": [1.54, 9.14, 1.74], "O23": [10.18, 0.99, 1.5], "O25": [3.23, 8.24, -0.59], "O26": [11.97, 2.49, 9.71], "O29": [1.23, 7.39, 10.02], "O32": [4.99, 6.51, 8.58], "O35": [7.7, 6.87, 1.83], "O36": [8.73, 7.61, 10.79], "O45": [1.77, -0.69, 7.5], "O46": [10.39, 9.04, 8.87], "O47": [8.06, 2.32, 11.06], "O48": [0.67, 8.26, 6.89], "O49": [7.51, 4.37, 2.34], "O51": [9.86, 5.52, 2.62], "O58": [7.16, 3.23, 8.78], "O59": [1.95, 4.63, 9.87], "O61": [4.33, 4.75, 10.23], "O63": [3.13, 2.25, 10.35], "O65": [11.27, 6.08, 8.83], "O66": [4.22, 10.14, 0.69], "O68": [10.98, 5.91, 11.46], "O69": [11.1, 9.48, 3.67], "O70": [12.42, 10.35, 9.55], "O73": [11.32, 11.07, 7.12], "O76": [9.52, 4.01, 9.71], "O77": [5.4, 1.4, 0.28], "O78": [3.35, -0.25, 5.66], "O80": [10.67, 9.49, 0.42], "O82": [5.79, 7.97, 0.55], "O84": [5.76, 9.06, 9.67], "O85": [4.45, 0.87, 3.57], "Si93": [3.1, 3.81, 10.71], "Si100": [4.72, 8.9, -0.18], "Si102": [11.6, 9.84, 8.17]}}, {"charge": "0", "unpaired_electrons": 2, "carriers": "on or beside the defect", "lowest_of_the_charges_tried_at_fermi_levels": "above 1.49 eV and below 3.21 eV", "formation_energy_in_r2scan_ev": 3.28, "bonds_of_the_added_Cr": "O at 1.72, O at 1.74, O at 1.76, O at 1.84 Å", "atoms_with_most_spin": [{"atom": "Cr108", "spin": 1.82}], "unpaired_electrons_tried_in_either_method": [0, 2], "starts": {"HSE06": 1, "r²SCAN": 16}, "largest_force_ev_per_angstrom": 0.01, "relaxed_positions_of_atoms_that_moved_over_0.15_angstrom": {"Hf5": [2.99, 6.47, 9.42], "Hf6": [1.14, 9.42, -0.23], "Hf7": [3.5, 2.63, 3.19], "Hf10": [3.48, 0.92, 0.21], "Hf13": [10.59, 7.6, 10.25], "Hf14": [1.65, 0.66, 9.07], "Hf16": [1.52, 0.52, 5.71], "O19": [1.13, 11.44, 3.14], "O20": [2.37, 2.32, 4.92], "O21": [1.53, 9.25, 1.71], "O23": [10.33, 0.89, 1.63], "O25": [3.23, 8.26, -0.59], "O27": [6.79, 7.86, 6.12], "O29": [1.24, 7.42, 9.98], "O30": [8.93, 8.77, 4.78], "O32": [4.99, 6.53, 8.55], "O35": [7.67, 6.86, 1.84], "O36": [8.71, 7.61, 10.82], "O42": [5.93, 10.89, 7.72], "O45": [1.74, -0.65, 7.37], "O46": [10.31, 8.98, 8.88], "O48": [0.62, 8.23, 6.9], "O49": [7.59, 4.36, 2.35], "O51": [9.88, 5.56, 2.64], "O58": [7.18, 3.27, 8.77], "O59": [1.95, 4.68, 9.92], "O61": [4.33, 4.8, 10.23], "O62": [3.25, 6.37, 2.9], "O63": [3.15, 2.3, 10.31], "O65": [11.29, 6.05, 8.84], "O66": [4.26, 10.19, 0.67], "O68": [10.97, 5.89, 11.46], "O69": [11.09, 9.59, 3.65], "O70": [12.37, 10.36, 9.46], "O71": [4.87, 2.02, 5.89], "O73": [11.15, 10.97, 7.11], "O77": [5.36, 1.48, 0.26], "O78": [3.42, -0.19, 5.52], "O79": [6.41, 10.71, 5.14], "O80": [10.68, 9.43, 0.38], "O82": [5.77, 7.99, 0.54], "O83": [5.08, 3.67, 2.75], "O84": [5.75, 9.08, 9.64], "O85": [4.56, 1.01, 3.53], "O87": [7.76, 0.15, 0.45], "Si93": [3.12, 3.84, 10.71], "Si100": [4.71, 8.92, -0.2], "Si102": [11.48, 9.8, 8.16], "Si106": [4.74, 0.56, 5.05]}}, {"charge": "−1", "unpaired_electrons": 3, "carriers": "on or beside the defect", "lowest_of_the_charges_tried_at_fermi_levels": "above 3.21 eV and below 4.82 eV", "formation_energy_in_r2scan_ev": 6.06, "correction_included_in_hse06_ev": 0.12, "bonds_of_the_added_Cr": "O at 1.80, O at 1.84, O at 1.92, O at 1.92 Å", "atoms_with_most_spin": [{"atom": "Cr108", "spin": 2.77}], "unpaired_electrons_tried_in_either_method": [1, 3], "starts": {"HSE06": 1, "r²SCAN": 23}, "largest_force_ev_per_angstrom": 0.022, "relaxed_positions_of_atoms_that_moved_over_0.15_angstrom": {"Hf5": [2.96, 6.49, 9.48], "Hf7": [3.49, 2.56, 3.16], "Hf10": [3.42, 0.86, 0.2], "Hf13": [10.61, 7.53, 10.21], "Hf14": [1.66, 0.66, 9.04], "Hf16": [1.53, 0.49, 5.69], "O19": [1.12, 11.43, 3.19], "O20": [2.38, 2.28, 4.89], "O21": [1.52, 9.28, 1.7], "O23": [10.61, 0.52, 1.44], "O25": [3.54, 7.9, -0.48], "O27": [6.8, 7.85, 6.11], "O29": [1.31, 7.57, 10.05], "O30": [8.94, 8.81, 4.79], "O32": [4.97, 6.48, 8.52], "O33": [0.77, 5.77, 1.83], "O42": [5.92, 10.88, 7.71], "O45": [1.73, -0.68, 7.37], "O46": [10.31, 8.94, 8.88], "O48": [0.6, 8.21, 6.91], "O50": [1.65, 0.19, 11.19], "O54": [8.35, -0.74, 2.93], "O58": [7.18, 3.28, 8.78], "O59": [1.92, 4.68, 9.99], "O61": [4.32, 4.71, 10.2], "O63": [3.08, 2.26, 10.27], "O65": [11.34, 5.99, 8.83], "O66": [4.28, 10.15, 0.59], "O68": [10.99, 5.83, 11.45], "O69": [11.05, 9.61, 3.64], "O70": [12.27, 10.44, 9.45], "O71": [4.91, 2.02, 5.82], "O72": [6.98, 2.08, 2.36], "O73": [11.13, 10.94, 7.1], "O77": [5.14, 1.76, 0.49], "O78": [3.44, -0.2, 5.52], "O79": [6.43, 10.7, 5.14], "O80": [10.49, 9.19, 0.44], "O81": [6.94, 3.48, 4.7], "O83": [5.0, 3.75, 2.95], "O84": [5.78, 9.04, 9.6], "O85": [4.55, 0.95, 3.5], "O87": [7.34, 0.16, 0.6], "Si91": [6.57, 3.44, 3.13], "Si93": [3.1, 3.79, 10.71], "Si100": [4.82, 8.85, -0.19], "Si102": [11.45, 9.78, 8.15], "Si103": [6.74, 1.62, 0.82], "Si106": [4.76, 0.54, 5.03], "Cr108": [8.95, -0.44, 1.27]}}, {"charge": "−2", "unpaired_electrons": 4, "carriers": "on or beside the defect", "lowest_of_the_charges_tried_at_fermi_levels": "above 4.82 eV", "formation_energy_in_r2scan_ev": 10.28, "correction_included_in_hse06_ev": 0.57, "bonds_of_the_added_Cr": "O at 1.89, O at 1.94, O at 2.04, O at 2.40 Å", "atoms_with_most_spin": [{"atom": "Cr108", "spin": 3.72}], "other_minima": [{"uncorrected_energy_over_this_in_hse06_ev": 0.68, "unpaired_electrons": 2, "carriers": "some trapped elsewhere in the film"}], "unpaired_electrons_tried_in_either_method": [0, 2, 4], "starts": {"HSE06": 2, "r²SCAN": 21}, "largest_force_ev_per_angstrom": 0.03, "relaxed_positions_of_atoms_that_moved_over_0.15_angstrom": {"Hf1": [3.36, 3.2, 6.54], "Hf3": [0.57, 6.04, 6.71], "Hf4": [2.51, 8.55, 6.23], "Hf6": [0.55, 9.75, -0.04], "Hf7": [3.67, 2.53, 2.97], "Hf9": [6.67, 3.08, 6.7], "Hf10": [3.31, 0.86, 0.18], "Hf13": [10.63, 7.52, 10.29], "Hf14": [1.64, 0.62, 8.97], "Hf15": [11.35, 4.19, 10.08], "Hf16": [1.64, 0.49, 5.59], "Hf17": [6.02, 4.93, 9.15], "Hf18": [9.63, 1.43, 6.87], "O19": [1.15, 11.45, 3.24], "O20": [2.5, 2.26, 4.8], "O23": [10.73, 0.56, 1.51], "O24": [2.89, 4.29, 1.08], "O25": [3.49, 7.86, -0.47], "O26": [11.99, 2.5, 9.44], "O27": [6.8, 7.84, 6.09], "O29": [1.21, 7.55, 10.06], "O30": [8.95, 8.83, 4.77], "O32": [4.93, 6.47, 8.48], "O33": [0.84, 5.77, 1.76], "O36": [8.65, 7.7, 10.7], "O37": [-0.38, 2.84, 3.18], "O41": [11.55, 2.17, 6.22], "O42": [5.95, 10.82, 7.72], "O43": [2.46, 1.69, 7.35], "O45": [1.68, -0.68, 7.29], "O46": [10.28, 8.84, 8.89], "O47": [7.62, 2.14, 11.11], "O48": [0.56, 8.17, 6.88], "O49": [7.58, 4.47, 2.36], "O50": [1.64, 0.24, 11.09], "O51": [9.96, 5.54, 2.66], "O54": [8.33, -0.67, 2.93], "O56": [3.88, 10.76, 9.17], "O58": [7.17, 3.27, 8.84], "O59": [1.9, 4.66, 10.05], "O60": [8.87, 3.43, 6.67], "O61": [4.33, 4.73, 10.19], "O63": [3.15, 2.27, 10.23], "O65": [11.29, 5.89, 8.83], "O66": [4.19, 10.14, 0.55], "O67": [9.16, 1.53, 8.88], "O68": [10.93, 5.8, 11.46], "O69": [11.05, 9.66, 3.68], "O70": [12.25, 10.4, 9.42], "O71": [5.02, 2.0, 5.83], "O72": [6.99, 2.04, 2.46], "O73": [11.02, 10.87, 7.15], "O76": [9.45, 3.79, 10.11], "O77": [4.85, 1.96, 0.98], "O78": [3.53, -0.22, 5.54], "O79": [6.5, 10.68, 5.15], "O80": [10.41, 9.13, 0.5], "O81": [7.13, 3.51, 4.78], "O83": [5.13, 3.82, 3.12], "O85": [4.62, 0.93, 3.51], "O86": [2.32, 1.73, 1.74], "O87": [6.67, 0.01, 0.68], "Si91": [6.7, 3.43, 3.22], "Si93": [3.13, 3.79, 10.7], "Si100": [4.74, 8.84, -0.19], "Si102": [11.4, 9.72, 8.16], "Si103": [6.49, 1.54, 0.99], "Si104": [8.39, 2.61, 9.76], "Si106": [4.84, 0.53, 5.05], "Cr108": [8.21, -1.1, 1.1]}}]}